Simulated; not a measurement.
{"formula": "LaInOSe2", "space_group": "Aem2", "property": "refractive index and optical absorption", "method": {"name": "r²SCAN by independent particles, moved to HSE06's gap, without excitons, local fields, phonons or spin–orbit coupling", "program": "dft", "known_error": "In our tests on 54 crystals with direct gaps over 1.2 eV, it missed the refractive index measured below the gap by 3% on average, while Abbe numbers were about a quarter too high, and absorption near the edge was often only half the measured."}, "notes": ["r²SCAN misplaces the f levels of La, so the transitions from or to them are unreliable.", "The onsets share the error of HSE06's gap. In our tests on 150 semiconductors to which it gave 1 to 4 eV, HSE06 missed the measured gap by 0.3 eV on average, and was up to about 1 eV too narrow in ionic ones.", "Coordinates of k are in the reciprocal axes of the conventional cell.", "The remaining notes are on the crystal's structure and ground state.", "The gap in r²SCAN is typically 20 to 30% too narrow, by our tests."], "caution": "Some of these results are doubtful; see the notes after them.", "structure": {"cell": {"a": 13.417, "b": 5.831, "c": 5.927}, "sites": [["La", "4c", 0.0899, 0.25, 0], ["In", "4c", 0.3907, 0.25, 0.4379], ["O", "4a", 0, 0, 0.2483], ["Se", "4c", 0.2059, 0.25, 0.5009], ["Se", "4c", 0.4134, 0.25, 0.9843]], "relaxed_in": "r²SCAN", "starting_structure": "a guess, made by putting other elements into another crystal's structure, and relaxing or resizing it with learned potentials"}, "values": {"refractive_index_at_long_wavelengths": 2.65, "electronic_permittivity": 7.04, "refractive_index_at_589_nm": 2.98, "refractive_index_at_589_nm_by_polarisation": {"along a": 3.06, "along b": 2.97, "along c": 2.9}, "birefringence_at_long_wavelengths": 0.163, "birefringence_at_589_nm": 0.156, "abbe_number": null, "onset_of_direct_absorption_at_1_per_μm_eV": 2.1, "onset_above_band_gap_eV": 0.25, "onset_of_direct_absorption_at_10_per_μm_eV": 3.27, "direct_absorption_at_589_nm_per_μm": 1.1, "efficiency_of_an_ideal_solar_cell_0.5_μm_thick_by_direct_absorption_percent": 18.3}, "ground_state": {"method": "r²SCAN", "program": "dft", "energy_above_hull_meV_per_atom": 0, "magnetic_order": "none"}, "notes_on_the_results": {"notes": ["Every transition is moved up by 0.54 eV, which makes the least direct gap 1.86 eV, as in HSE06. That is also its band gap, to within 0.02 eV.", "The transition across r²SCAN's least direct gap, at a point near k = (0.17, 0, 0), is weak: its Kane energy 2|p|²/m is 0.02 eV, as a mean over polarisations (0.01 along a, 0.02 along b and 0.02 along c). That is summed over the 2 transitions within about 0.03 eV of the lowest. The first transition at that point whose mean Kane energy is 1 eV or more lies 0.29 eV higher.", "Some polarisation reaches 1 per μm at 2.07 eV, and at 2.28 eV all of them do, a spread of 0.21 eV. By axis, it is first reached at 2.28 eV along a, 2.08 eV along b and 2.07 eV along c.", "Up to 9 eV, the mean ε₂, smoothed, has peaks of 7.5 at 3.6 eV, 10 at 5.3 eV and 6.5 at 7.7 eV.", "Light of 589 nm lies above the direct gap, so the index there is the real part of a complex one, which we haven't tested and which can change fast with the wavelength. The mean index rises by 0.1688 from 656 to 486 nm, for an Abbe number of 11.7, which doesn't count, since the crystal absorbs at or near those wavelengths.", "Sunlight (AM1.5G) offers 18.3 mA/cm² above the band gap of 1.85 eV, of which a film 500 nm thick on a mirror, with no reflection at its front, absorbs 12.9. With only the radiative loss of a perfect absorber with that gap, a film's efficiency would be 18.3%.", "Spin–orbit coupling, which is left out, narrows the least direct gap by 0.15 eV, and may move the onsets by as much. The absorption at 589 nm could then be much stronger."]}, "run_times": {"this_property": ["HSE06 single point with band energies (10 atoms, 98 k-points, bands at 5 k-points): 65 s on 16 vCPUs (AMD EPYC).", "r²SCAN single point with independent-particle optics, 2 runs (10 atoms, 100 k-points): 28 s (1 k-point for the optics, 40 empty bands) and 9.4 min (68 empty bands) on 4 vCPUs (AMD EPYC).", "Together these used 57 vCPU-minutes."]}}